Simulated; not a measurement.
{"molecule": "IrBr(CO)", "what": "The cross section and rate for the ionisation of bromo(carbonyl)iridium by electrons, with its polarisability, in the gas", "formula": "CBrIrO", "ligands": {"CO": "carbonyl"}, "about": "Each species is calculated as one molecule in vacuum, in its lowest form found. Molecules are chosen to fill series, and some have never been made.", "series": ["The ions of MBr(CO), in the gas", "The ions of Ir(CO)X, in the gas", "The ions of IrBr(CO)ₙ, in the gas"], "method": {"structure": "The lowest form found of the neutral, a triplet, from starts that the learned potential OrbMol-v2 proposed. It was relaxed in ωB97X-D3(BJ), in PySCF.", "cross_section": "The binary-encounter-Bethe (BEB) model of Kim and Rudd (Phys. Rev. A 50, 3954), a formula with no fitted constant, on the binding and kinetic energies of Hartree–Fock orbitals from PySCF 2.15.1. Those are in def2-TZVP. The level with the largest share (96%) of the orbital that ωB97X-D3(BJ)'s ion lacks is moved to ωB97M-V's vertical ionisation energy, as is any that lies above that, and the others keep Hartree–Fock's energies, which are often too deep. The rates depend strongly on those levels, so they're rougher than the peak. It's the total over all the ions that a collision gives, but leaves out excitation followed by autoionisation. Orbitals of like energies are listed together. Atoms beyond Ne have that basis uncontracted, and SBKJC core potentials, after Huo and Kim (Chem. Phys. Lett. 319, 576). Ionisation from those cores is left out.", "on_G₀W₀'s_levels": "The same sum, on ωB97X-D3(BJ)'s orbitals in that basis, with their binding energies from PySCF's G₀W₀ (density-fitted, by analytic continuation), and with no level moved. Each estimates a band of the photoelectron spectrum, without spin–orbit coupling, though beyond about 20 eV a real band often breaks up into satellites. Levels that DFT puts deeper than 40 eV only keep DFT's energies, and are marked so. A level's make-up is Löwdin's, in the free atoms' orbitals. Each spin has levels of its own, which only roughly stand for the ion's multiplets.", "dipole_and_polarisability": "ωB97M-V without its VV10 term, in PySCF, with all electrons in x2c-TZVPPall and diffuse functions. The polarisability is the electronic part alone, from the dipole in small static fields."}, "checks_against_measurements": ["On 1 measured peak cross section of a transition metal's compound, BEB on Hartree–Fock's levels is off by 0.30 Å² (2.0%), but that is too few to judge. BEB on G₀W₀'s levels is off by 9.7%.", "The rates, and the cross sections away from the peak, aren't checked.", "On 23 measured first photoelectron bands of transition metals' compounds (mostly closed shells), G₀W₀ is off by a mean of 0.25 eV (2.6%) and at most 0.7 eV, which passes the limit of 5% that was set beforehand. Their deeper levels aren't checked.", "On 16 measured polarisabilities (of hydrides, halides, three metallocenes and OsO4), ωB97M-V is off by a mean of 0.31 Å³ (3.6%), which passes the limit of 6% that was set beforehand, as do its trends. It had no case like this one, so this counts as unchecked."], "vertical_ionisation_energy_eV": {"ωB97M-V": 9.35, "PBE0-D3(BJ)": 9.32, "r²SCAN-D4": 9.31, "B2GP-PLYP-D3(BJ)": 9.4, "CCSD(T)": 9.41}, "Hartree–Fock_orbitals_[binding_eV,kinetic_eV,electrons]": [[9.9, 29.9, 2, "moved to the ionisation energy"], [10.1, 24.6, 2], [11.4, 26.6, 1], [11.7, 59.2, 1], [12.1, 22.1, 1], [12.5, 36.0, 1], [12.5, 43.5, 2], [13.1, 58.8, 1], [13.5, 50.9, 2], [14.1, 59.7, 1], [18.3, 51.8, 4], [19.5, 52.8, 2], [22.9, 65.4, 2], [26.9, 14.0, 2], [41.8, 77.6, 2], [65.9, 60.5, 3], [69.2, 59.8, 3], [113.7, 45.9, 1], [116.2, 45.4, 1], [310.6, 436.2, 2], [562.7, 794.4, 2]], "BEB_cross_section_Å²": {"10 eV": 0.105, "12 eV": 0.771, "15 eV": 2.43, "20 eV": 5.03, "30 eV": 8.63, "50 eV": 11.4, "70 eV": 12.0, "100 eV": 11.7, "200 eV": 9.36, "500 eV": 5.57, "1000 eV": 3.4}, "its_peak": {"eV": 74, "Å²": 12.0}, "BEB_rate_coefficient_for_Maxwellian_electrons_m³_per_s": {"kT = 2 eV": {"value": 4.1e-16, "with_the_methods'_highest_and_lowest_ionisation_energies": [4.1e-16, 4.2e-16]}, "kT = 3 eV": {"value": 3.1e-15, "with_the_methods'_highest_and_lowest_ionisation_energies": [3.1e-15, 3.1e-15]}, "kT = 5 eV": {"value": 1.9e-14, "with_the_methods'_highest_and_lowest_ionisation_energies": [1.9e-14, 1.9e-14]}, "kT = 10 eV": {"value": 9e-14, "with_the_methods'_highest_and_lowest_ionisation_energies": [8.9e-14, 9e-14]}}, "on_G₀W₀'s_levels": {"G₀W₀_levels_[binding_eV,kinetic_eV,electrons,make-up]": [[9.4, 31.9, 2, "69% Br 4p, 22% Ir 5d"], [9.6, 28.1, 2, "78% Br 4p"], [10.1, 57.9, 1, "100% Ir 5d"], [10.9, 32.1, 1, "44% Ir 6s, 35% Ir 5d"], [11.2, 58.1, 1, "100% Ir 5d"], [11.4, 42.6, 2, "61% Ir 5d, 29% Br 4p"], [11.5, 24.1, 1, "81% Br 4p"], [11.6, 31.2, 1, "61% Br 4p"], [12.0, 47.7, 2, "70% Ir 5d, 20% Br 4p"], [12.0, 59.1, 1, "100% Ir 5d"], [16.6, 52.1, 4, "61% O 2p, 32% C 2p"], [17.2, 57.3, 2, "40% O 2p"], [19.9, 61.9, 2, "32% O 2p, 29% C 2s"], [23.1, 14.3, 2, "92% Br 4s"], [35.5, 78.8, 2, "57% O 2s"], [60.1, 60.9, 3, "99% Ir 5p", "DFT's"], [61.5, 60.5, 3, "99% Ir 5p", "DFT's"], [104.0, 46.8, 2, "98% Ir 5s", "DFT's"], [283.8, 435.4, 2, "99% C 1s", "DFT's"], [525.8, 793.7, 2, "100% O 1s", "DFT's"]], "BEB_cross_section_Å²": {"10 eV": 0.144, "12 eV": 1.05, "15 eV": 3.14, "20 eV": 6.14, "30 eV": 10.2, "50 eV": 13.2, "70 eV": 13.7, "100 eV": 13.3, "200 eV": 10.5, "500 eV": 6.22, "1000 eV": 3.78}, "its_peak": {"eV": 71, "Å²": 13.7}, "BEB_rate_coefficient_for_Maxwellian_electrons_m³_per_s": {"kT = 2 eV": 5.4e-16, "kT = 3 eV": 4e-15, "kT = 5 eV": 2.3e-14, "kT = 10 eV": 1.1e-13}, "agreement": "Its first level, at 9.41 eV, is 1% below ωB97M-V's vertical ionisation energy without its spin–orbit shift. Its peak is 14% above that on Hartree–Fock's levels, and its rate at kT = 3 eV is 27% above theirs."}, "in_ωB97M-V": {"dipole_moment_D": 2.74, "mean_polarisability_Å³": 11.6}, "atoms_in_ωB97X-D3(BJ)_Å": "Ir 0.000 0.000 0.000; Br -1.992 0.562 1.240; C 1.546 -0.437 -0.972; O 2.483 -0.703 -1.563", "run_times": ["ωB97X-D3(BJ) relaxations of a neutral species, with its vibrations, and its single points in four functionals and with spin–orbit coupling, and its ions at that structure, its Hartree–Fock orbitals and its dipole in small fields, in PySCF (4 atoms): 1,871 s on 4 vCPUs (AMD EPYC).", "ωB97X-D3(BJ) single points of a neutral and its cation, with the neutral's Hartree–Fock orbitals and G0W0 levels, in PySCF (4 atoms): 97 s on 4 vCPUs (AMD EPYC)."]}